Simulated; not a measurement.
{"formula": "NaCuCl2", "space_group": "Pnma", "property": "electric field gradients and quadrupole couplings", "method": {"name": "r²SCAN", "program": "dft", "known_error": "In our tests on 74 crystals, 83 quadrupole couplings of various elements lay typically 10% from the measured ones, and within 25% four times in five, though small ones can be far off."}, "notes": ["The gradients are for atoms at rest. Vzz is the tensor's principal value of largest size. A coupling is the size of eQVzz/h, for the isotope's tabulated quadrupole moment Q (Stone, IAEA, INDC(NDS)-0833, 2021). A site's number counts its element's sites in the structure's order.", "The remaining notes are on the crystal's structure and ground state.", "r²SCAN binds monovalent Cu in halides too weakly against divalent Cu and the metal, by 0.3 to 0.5 eV for each Cu atom in our tests against measurement. So it makes the real CuCl, CuBr and CuI unstable, and halides with less Cu too stable.", "r²SCAN puts Cu's and Ag's filled d levels too high, so such a compound's gap is typically 1 to 2 eV too narrow, and can close."], "caution": "The crystal's structure or ground state is in some doubt; see the notes after the results.", "values": {"sites": {"Na": {"Vzz_1e21_V_per_m2": 0.23, "asymmetry": 0.14, "isotope": "23Na", "quadrupole_coupling_size_MHz": 0.582, "highest_NQR_line_MHz": 0.292}, "Cu": {"Vzz_1e21_V_per_m2": -8.68, "asymmetry": 0.15, "Vzz_axis": "towards a neighbouring Cl", "isotope": "63Cu", "quadrupole_coupling_size_MHz": 46.2, "highest_NQR_line_MHz": 23.2}, "Cl1": {"Vzz_1e21_V_per_m2": 8.88, "asymmetry": 0.2, "isotope": "35Cl", "quadrupole_coupling_size_MHz": 17.5, "highest_NQR_line_MHz": 8.83}, "Cl2": {"Vzz_1e21_V_per_m2": 9.01, "asymmetry": 0.05, "isotope": "35Cl", "quadrupole_coupling_size_MHz": 17.8, "highest_NQR_line_MHz": 8.91}}}, "structure": {"cell": {"a": 14.01, "b": 4.017, "c": 6.471}, "sites": [["Na", "4c", 0.132, 0.25, 0.0181], ["Cu", "4c", 0.3879, 0.25, 0.0189], ["Cl", "4c", 0.2916, 0.25, 0.2723], ["Cl", "4c", 0.4654, 0.25, 0.737]], "relaxed_in": "r²SCAN", "starting_structure": "a calculated one from the Alexandria database"}, "ground_state": {"method": "r²SCAN", "program": "dft", "energy_above_hull_meV_per_atom": 51, "magnetic_order": "none"}, "notes_on_the_results": {"notes": ["Among the atoms of Cu, Vzz lies along 2 different directions.", "By Löwdin's projections, Cu's d orbitals hold 9.82 electrons, and dxy + dx²−y² − (dxz + dyz)/2 − dz² is +0.15, with z along the axis of Vzz. These counts move charge from anions to cations, so they compare only between sites with like neighbours, and to about 0.03 electron. A positive imbalance makes Vzz more positive, but uneven p orbitals, which aren't counted, often outweigh it.", "The remaining notes are on the crystal's structure and ground state.", "The crystal's relaxation moved far from the starting structure."]}, "run_times": {"this_property": ["r²SCAN single point with electric field gradients (16 atoms, 112 k-points): 31 s on 4 vCPUs (Intel Xeon).", "r²SCAN single point (16 atoms, 112 k-points): 58 s on 4 vCPUs (Intel Xeon).", "Together these used 5.9 vCPU-minutes."]}}